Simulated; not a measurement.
{"material": "Ni₄B₃ on In₂AsP(110)", "family": "metallic compounds on III–V and II–VI semiconductors", "design": {"semiconductor": "In2AsP", "face": "(110)", "contact": "Ni4B3"}, "name": "Ni₄B₃ on In₂AsP(110)", "semiconductor": "In2AsP", "semiconductor_face": "(110)", "contact": "Ni4B3", "contact_structure": "relaxed from COD 1510942", "contact_space_group": "C2/c", "spin": "none, so any magnetic order is left out", "terminating_element": null, "segregated_element": null, "method": "Periodic cells of alternating semiconductor and contact, each with two interfaces and its own orientation of the contact, which takes the strain. The learned potential PET-MAD chose each cell's endings and arrangement. Our DFT code then relaxed all but the semiconductor's middle in r²SCAN (PAW, 480 eV). A barrier joins r²SCAN's Fermi level to the bulk's HSE06 band edges through the electrostatic potential in that middle, with spin–orbit coupling in the valence edge. It and the interface energy are means of the cell's two interfaces. The interface energy is against the bulk semiconductor and the strained contact, whose strain energy is the learned potential's, at the chemical potentials given, which are in the middle of any range that is left free, and against the pure element for any added atoms. That with no reservoir has each cell at the potentials that favour it least, of those that the two crystals allow with the difference between the two mixed elements held as given. A relaxation has settled once its forces are under 0.12 eV/Å and the next step promises under 0.03 eV, or once they are under 0.35 eV/Å and two steps have gained under 0.03 eV.", "check_against_measurements": {"summary": "This method failed its comparison with measurements on such contacts. Against 47 published barriers of cleanly laid contacts on III–V crystals, nearly all pure metals and two on an antimony-covered face, it was 0.30 eV off (root mean square), and 0.19 eV too low on average. The difference between two contacts on one crystal was 0.22 eV off, which is worse than the 0.17 eV of predicting none, though the difference between two semiconductors under one metal did beat that. These compounds, the ordered alloys and interface energies are unchecked. So these values are this method's, and aren't known to be a real contact's.", "properties": {}}, "notes": ["with one cell, the barrier is that of the arrangement found, and another search could give a different one", "arsenic's chemical potential is against its layers as r²SCAN relaxed them, which lie much further apart than in grey arsenic", "every interface is clean and at 0 K; the search lets the outer 3 to 4 Å of each crystal mix, which for a reactive metal can take up most or all of the contact, as that may be only 11 Å thick", "the search is short and can miss the lowest arrangement, and the barriers have no image lowering or band bending", "the k-mesh is shifted to leave out the zone's centre, so states at a band's very edge aren't sampled; a negative barrier means that the Fermi level lies in the band, and its size is rough", "VASP supplied the band edges' small steps from the k-mesh to the true extrema, and the spin–orbit shift", "the two mixed elements' chemical potentials differ as the energies of formation of InAs and InP do, or as nearly as the contact allows", "In₂AsP is an ordered crystal, which stands for the alloy with equal parts"], "caution": "Some of these results are doubtful; see the notes after them.", "electron_barrier_eV": -0.12, "hole_barrier_eV": 0.87, "hse06_band_gap_eV": 0.75, "interface_energy_J_per_m2": 1.34, "interface_energy_with_no_reservoir_J_per_m2": 1.4, "values_are": "means over the cells", "cells_without_a_result": 0, "barrier_standard_error_eV": 0.14, "barrier_standard_error_is": "from the 0.14 eV by which such a contact's cells usually scatter", "chemical_potentials_against_the_elements_eV": {"In": -0.37, "As": -0.39, "P": -0.37, "Ni": -0.24, "B": -0.33}, "cells": [{"contact_face": "(11-1)", "contact_strains_percent": [4.7, 0.1], "area_angstrom2": 102.0, "formula": "As24B71In52Ni98P28", "electron_barrier_eV": -0.12, "hole_barrier_eV": 0.87, "interface_energy_J_per_m2": 1.34, "k_mesh": [4, 2, 1], "largest_force_eV_per_angstrom": 0.06, "relaxation_settled": true, "thickest_mixed_layer_angstrom": 0.0, "contact_atoms": 169, "contact_atoms_over_3.6_angstrom_from_the_semiconductors": 112, "structure_from_the_learned_potential": {"lattice_angstrom": [[8.496, 0.0, 0.0], [0.0, 12.002, 0.0], [-0.26, -5.742, 41.871]], "species": ["Ni", "Ni", "Ni", "Ni", "Ni", "Ni", "Ni", "Ni", "Ni", "B", "B", "B", "B", "B", "B", "B", "B", "B", "Ni", "Ni", "Ni", "Ni", "Ni", "Ni", "B", "B", "B", "B", "B", "B", "B", "B", "B", "Ni", "Ni", "Ni", "Ni", "Ni", "Ni", "Ni", "Ni", "Ni", "Ni", "P", "P", "In", "In", "P", "In", "In", "P", "As", "In", "As", "In", "As", "As", "In", "In", "In", "P", "In", "P", "In", "P", "In", "P", "As", "As", "As", "As", "In", "In", "In", "In", "In", "P", "In", "P", "In", "P", "In", "P", "As", "As", "As", "As", "In", "In", "In", "In", "In", "P", "In", "P", "In", "P", "In", "P", "As", "As", "As", "As", "In", "In", "In", "In", "In", "P", "In", "P", "In", "P", "In", "P", "In", "In", "As", "As", "In", "In", "As", "As", "P", "In", "In", "P", "In", "In", "P", "P", "In", "As", "In", "As", "In", "As", "As", "In", "P", "P", "In", "In", "In", "In", "P", "P", "Ni", "Ni", "Ni", "Ni", "Ni", "Ni", "Ni", "Ni", "Ni", "Ni", "B", "B", "B", "B", "B", "B", "B", "B", "Ni", "Ni", "Ni", "Ni", "Ni", "Ni", "B", "B", "B", "B", "B", "B", "B", "B", "B", "Ni", "Ni", "Ni", "Ni", "Ni", "Ni", "Ni", "Ni", "Ni", "Ni", "Ni", "Ni", "Ni", "Ni", "Ni", "Ni", "Ni", "Ni", "B", "B", "B", "B", "B", "B", "B", "B", "B", "Ni", "Ni", "Ni", "Ni", "Ni", "Ni", "B", "B", "B", "B", "B", "B", "B", "B", "B", "Ni", "Ni", "Ni", "Ni", "Ni", "Ni", "Ni", "Ni", "Ni", "Ni", "Ni", "Ni", "Ni", "Ni", "Ni", "Ni", "Ni", "Ni", "B", "B", "B", "B", "B", "B", "B", "B", "B", "Ni", "Ni", "Ni", "Ni", "Ni", "Ni", "B", "B", "B", "B", "B", "B", "B", "B", "B", "Ni", "Ni", "Ni", "Ni", "Ni", "Ni", "Ni", "Ni", "Ni"], "cartesian_positions_angstrom": [[4.944, 5.096, -15.78], [4.948, 9.15, -15.78], [4.945, 1.09, -15.755], [2.304, 1.137, -15.698], [6.575, 7.093, -15.677], [2.4, 9.126, -15.645], [2.367, 5.167, -15.65], [6.663, 3.104, -15.604], [6.646, 11.105, -15.573], [1.731, 11.053, -15.342], [1.764, 3.142, -15.345], [1.766, 7.111, -15.334], [0.016, 6.129, -15.142], [8.522, 10.131, -15.112], [0.128, 2.14, -15.106], [6.865, 9.079, -15.04], [6.911, 1.124, -14.979], [6.868, 5.089, -14.954], [3.759, 3.139, -14.714], [3.75, 7.078, -14.61], [0.191, 8.172, -14.562], [0.268, 4.224, -14.462], [0.189, 0.135, -14.451], [3.74, 11.079, -14.429], [3.713, 1.145, -14.126], [5.476, 2.142, -14.061], [5.445, 6.037, -14.031], [3.858, 9.056, -14.043], [5.479, 10.124, -13.991], [3.848, 5.064, -13.933], [2.134, 0.131, -13.927], [2.289, 4.199, -13.82], [2.245, 8.18, -13.806], [1.668, 2.121, -13.523], [5.699, 8.11, -13.524], [1.566, 10.104, -13.498], [5.755, 4.076, -13.434], [1.643, 6.176, -13.44], [5.837, 0.18, -13.411], [7.378, 6.269, -13.383], [7.554, 2.133, -13.321], [7.389, 9.972, -13.326], [3.956, 2.185, -12.457], [7.474, 8.08, -12.05], [1.322, 8.086, -12.036], [8.405, 4.421, -11.985], [8.442, 11.907, -11.857], [6.012, 2.084, -11.843], [3.745, 11.537, -11.802], [4.152, 6.724, -11.749], [2.06, 1.501, -11.394], [4.208, 4.688, -9.716], [6.613, 8.882, -9.648], [4.351, 10.301, -9.61], [2.092, 8.946, -9.58], [0.056, 10.653, -9.522], [8.481, 4.378, -9.422], [6.217, 3.027, -9.362], [2.216, 3.01, -9.354], [4.258, 11.943, -7.481], [6.354, 7.519, -7.477], [4.236, 6.032, -7.466], [2.113, 7.503, -7.461], [8.47, 6.112, -7.398], [6.328, 1.442, -7.394], [0.021, 0.108, -7.373], [2.194, 1.449, -7.36], [0.0, 10.502, -5.309], [0.0, 4.501, -5.309], [4.248, 10.502, -5.309], [4.248, 4.501, -5.309], [6.372, 8.954, -5.309], [6.372, 2.953, -5.309], [2.124, 8.954, -5.309], [2.124, 2.953, -5.309], [0.0, 0.047, -3.186], [6.372, 7.501, -3.186], [0.0, 6.048, -3.186], [6.372, 1.5, -3.186], [4.248, 0.047, -3.186], [2.124, 7.501, -3.186], [4.248, 6.048, -3.186], [2.124, 1.5, -3.186], [0.0, 10.502, -1.062], [0.0, 4.501, -1.062], [4.248, 10.502, -1.062], [4.248, 4.501, -1.062], [6.372, 8.954, -1.062], [6.372, 2.953, -1.062], [2.124, 8.954, -1.062], [2.124, 2.953, -1.062], [0.0, 0.047, 1.062], [6.372, 7.501, 1.062], [0.0, 6.048, 1.062], [6.372, 1.5, 1.062], [4.248, 0.047, 1.062], [2.124, 7.501, 1.062], [4.248, 6.048, 1.062], [2.124, 1.5, 1.062], [0.0, 10.502, 3.186], [0.0, 4.501, 3.186], [4.248, 10.502, 3.186], [4.248, 4.501, 3.186], [6.372, 8.954, 3.186], [6.372, 2.953, 3.186], [2.124, 8.954, 3.186], [2.124, 2.953, 3.186], [0.0, 0.047, 5.309], [6.372, 7.501, 5.309], [0.0, 6.048, 5.309], [6.372, 1.5, 5.309], [4.248, 0.047, 5.309], [2.124, 7.501, 5.309], [4.248, 6.048, 5.309], [2.124, 1.5, 5.309], [6.36, 2.985, 7.384], [2.113, 8.937, 7.414], [4.236, 10.461, 7.42], [0.002, 10.477, 7.423], [2.13, 2.969, 7.421], [6.37, 8.943, 7.436], [8.494, 4.521, 7.467], [4.245, 4.54, 7.471], [6.345, 1.394, 9.397], [0.009, 0.036, 9.514], [4.225, 11.983, 9.535], [2.138, 1.46, 9.533], [8.467, 6.128, 9.555], [4.238, 6.132, 9.574], [2.1, 7.541, 9.582], [6.361, 7.575, 9.657], [6.338, 2.813, 11.455], [8.433, 4.37, 11.543], [2.156, 2.985, 11.564], [4.31, 4.458, 11.606], [2.041, 8.952, 11.73], [0.026, 10.634, 11.735], [4.166, 10.526, 11.75], [6.37, 9.102, 11.749], [6.298, 1.618, 13.684], [2.249, 7.459, 13.801], [8.275, 0.058, 13.964], [4.156, 5.523, 13.964], [4.419, 11.925, 13.959], [8.207, 4.65, 14.093], [2.131, 2.236, 14.129], [6.803, 8.355, 14.33], [4.448, 8.064, 14.401], [0.71, 6.588, 15.342], [0.411, 2.402, 15.429], [2.256, 0.392, 15.551], [6.463, 6.366, 15.546], [2.243, 4.306, 15.57], [0.531, 10.285, 15.595], [6.447, 10.246, 15.596], [6.338, 2.516, 15.671], [2.266, 8.42, 15.758], [5.788, 4.398, 15.932], [5.685, 8.367, 15.963], [2.606, 2.376, 16.117], [4.282, 3.369, 16.165], [4.051, 11.403, 16.206], [2.434, 10.402, 16.221], [4.064, 7.472, 16.24], [2.434, 6.329, 16.299], [7.774, 4.374, 16.599], [7.746, 0.331, 16.61], [4.221, 5.442, 16.625], [7.746, 8.322, 16.609], [4.292, 1.384, 16.717], [4.21, 9.484, 16.773], [1.05, 11.45, 17.104], [1.062, 3.393, 17.093], [1.05, 7.452, 17.15], [7.946, 6.381, 17.178], [7.862, 2.368, 17.205], [7.78, 10.415, 17.22], [6.214, 5.453, 17.427], [6.213, 1.412, 17.447], [6.179, 9.423, 17.469], [5.556, 11.44, 17.652], [1.278, 5.397, 17.709], [1.325, 1.438, 17.711], [5.553, 7.391, 17.745], [1.347, 9.429, 17.808], [5.618, 3.414, 17.788], [3.024, 3.399, 17.86], [2.984, 11.477, 17.906], [2.997, 7.37, 17.961], [7.576, 1.39, 18.987], [7.564, 5.399, 18.971], [7.57, 9.396, 18.978], [0.758, 11.408, 19.155], [0.77, 3.389, 19.144], [0.778, 7.379, 19.186], [5.046, 1.391, 19.184], [5.032, 5.406, 19.176], [5.049, 9.408, 19.2], [4.382, 11.382, 19.417], [4.372, 3.375, 19.434], [4.381, 7.38, 19.474], [2.651, 10.424, 19.629], [2.664, 2.414, 19.613], [2.675, 6.413, 19.695], [1.019, 1.384, 19.759], [1.005, 5.37, 19.772], [1.002, 9.386, 19.8], [6.332, 11.345, 20.198], [6.325, 3.335, 20.229], [6.33, 7.342, 20.22], [2.818, 0.462, 20.23], [2.814, 4.453, 20.22], [2.819, 8.472, 20.243], [8.121, 10.418, 20.66], [8.128, 2.418, 20.653], [8.12, 6.41, 20.66], [6.485, 1.37, 20.793], [6.476, 5.375, 20.788], [6.486, 9.383, 20.804], [4.771, 0.42, 20.998], [4.763, 4.418, 21.001], [4.776, 8.429, 21.016], [4.104, 10.41, 21.253], [4.102, 2.399, 21.254], [4.114, 6.392, 21.277], [8.372, 0.413, 21.282], [8.359, 4.408, 21.278], [8.365, 8.411, 21.291], [1.568, 10.418, 21.44], [1.571, 2.409, 21.427], [1.566, 6.392, 21.448], [6.13, 0.377, 22.542], [6.124, 4.4, 22.548], [6.13, 8.388, 22.558], [7.822, 10.38, 22.71], [7.823, 2.384, 22.7], [7.824, 6.379, 22.713], [3.607, 0.395, 22.72], [3.588, 4.396, 22.722], [3.604, 8.398, 22.725], [2.939, 10.381, 22.969], [2.932, 2.372, 22.969], [2.935, 6.373, 22.988], [1.209, 9.422, 23.183], [1.211, 1.416, 23.174], [1.221, 5.414, 23.201], [8.065, 0.372, 23.324], [8.063, 4.377, 23.327], [8.061, 8.374, 23.334], [4.889, 10.338, 23.76], [4.883, 2.331, 23.755], [4.882, 6.339, 23.767], [1.373, 11.462, 23.754], [1.37, 3.458, 23.763], [1.371, 7.461, 23.747], [6.682, 9.41, 24.227], [6.689, 1.404, 24.193], [6.676, 5.415, 24.231], [5.052, 0.374, 24.368], [5.02, 4.379, 24.34], [5.034, 8.375, 24.367], [3.327, 11.43, 24.541], [3.326, 3.413, 24.535], [3.325, 7.424, 24.544], [2.658, 9.408, 24.778], [2.653, 1.399, 24.78], [2.677, 5.389, 24.821], [6.946, 11.392, 24.85], [6.916, 3.405, 24.82], [6.923, 7.396, 24.847], [0.127, 9.4, 25.002], [0.125, 1.392, 24.992], [0.125, 5.403, 24.999]]}, "structure_relaxed_in_r2scan": {"lattice_angstrom": [[8.496, 0.0, 0.0], [0.0, 12.002, 0.0], [-0.247, -5.727, 41.878]], "species": ["Ni", "Ni", "Ni", "Ni", "Ni", "Ni", "Ni", "Ni", "Ni", "B", "B", "B", "B", "B", "B", "B", "B", "B", "Ni", "Ni", "Ni", "Ni", "Ni", "Ni", "B", "B", "B", "B", "B", "B", "B", "B", "B", "Ni", "Ni", "Ni", "Ni", "Ni", "Ni", "Ni", "Ni", "Ni", "Ni", "P", "P", "In", "In", "P", "In", "In", "P", "As", "In", "As", "In", "As", "As", "In", "In", "In", "P", "In", "P", "In", "P", "In", "P", "As", "As", "As", "As", "In", "In", "In", "In", "In", "P", "In", "P", "In", "P", "In", "P", "As", "As", "As", "As", "In", "In", "In", "In", "In", "P", "In", "P", "In", "P", "In", "P", "As", "As", "As", "As", "In", "In", "In", "In", "In", "P", "In", "P", "In", "P", "In", "P", "In", "In", "As", "As", "In", "In", "As", "As", "P", "In", "In", "P", "In", "In", "P", "P", "In", "As", "In", "As", "In", "As", "As", "In", "P", "P", "In", "In", "In", "In", "P", "P", "Ni", "Ni", "Ni", "Ni", "Ni", "Ni", "Ni", "Ni", "Ni", "Ni", "B", "B", "B", "B", "B", "B", "B", "B", "Ni", "Ni", "Ni", "Ni", "Ni", "Ni", "B", "B", "B", "B", "B", "B", "B", "B", "B", "Ni", "Ni", "Ni", "Ni", "Ni", "Ni", "Ni", "Ni", "Ni", "Ni", "Ni", "Ni", "Ni", "Ni", "Ni", "Ni", "Ni", "Ni", "B", "B", "B", "B", "B", "B", "B", "B", "B", "Ni", "Ni", "Ni", "Ni", "Ni", "Ni", "B", "B", "B", "B", "B", "B", "B", "B", "B", "Ni", "Ni", "Ni", "Ni", "Ni", "Ni", "Ni", "Ni", "Ni", "Ni", "Ni", "Ni", "Ni", "Ni", "Ni", "Ni", "Ni", "Ni", "B", "B", "B", "B", "B", "B", "B", "B", "B", "Ni", "Ni", "Ni", "Ni", "Ni", "Ni", "B", "B", "B", "B", "B", "B", "B", "B", "B", "Ni", "Ni", "Ni", "Ni", "Ni", "Ni", "Ni", "Ni", "Ni"], "cartesian_positions_angstrom": [[4.939, 5.082, -15.808], [4.941, 9.157, -15.787], [4.926, 1.092, -15.755], [2.286, 1.14, -15.685], [6.574, 7.089, -15.68], [2.404, 9.131, -15.642], [2.373, 5.168, -15.636], [6.655, 3.098, -15.606], [6.652, 11.088, -15.567], [1.724, 11.05, -15.349], [1.768, 3.149, -15.343], [1.768, 7.124, -15.354], [-0.003, 6.141, -15.14], [8.528, 10.128, -15.104], [0.132, 2.159, -15.092], [6.876, 9.066, -15.055], [6.902, 1.124, -15.0], [6.857, 5.082, -14.965], [3.767, 3.144, -14.733], [3.777, 7.092, -14.644], [0.186, 8.153, -14.571], [0.251, 4.228, -14.484], [0.172, 0.128, -14.462], [3.724, 11.077, -14.412], [3.687, 1.132, -14.135], [5.491, 2.138, -14.078], [5.43, 6.026, -14.062], [3.858, 9.056, -14.056], [5.479, 10.127, -13.985], [3.836, 5.068, -13.968], [2.107, 0.13, -13.93], [2.274, 4.197, -13.813], [2.247, 8.169, -13.832], [1.644, 2.135, -13.503], [5.711, 8.134, -13.549], [1.547, 10.076, -13.488], [5.707, 4.076, -13.46], [1.649, 6.2, -13.446], [5.851, 0.183, -13.436], [7.363, 6.255, -13.394], [7.564, 2.137, -13.335], [7.397, 9.957, -13.319], [3.966, 2.191, -12.486], [7.463, 8.042, -12.03], [1.282, 8.106, -12.061], [8.491, 4.439, -12.001], [8.46, 11.958, -11.878], [6.019, 2.107, -11.849], [3.855, 11.574, -11.808], [4.254, 6.668, -11.716], [2.106, 1.493, -11.377], [4.21, 4.667, -9.682], [6.572, 8.852, -9.671], [4.333, 10.306, -9.599], [2.058, 8.976, -9.617], [-0.006, 10.659, -9.548], [8.472, 4.366, -9.425], [6.222, 3.004, -9.379], [2.208, 3.005, -9.341], [4.257, 11.949, -7.493], [6.361, 7.518, -7.456], [4.234, 6.045, -7.47], [2.108, 7.525, -7.466], [8.48, 6.107, -7.417], [6.332, 1.444, -7.38], [0.017, 0.098, -7.393], [2.186, 1.443, -7.342], [0.0, 10.502, -5.309], [0.0, 4.501, -5.309], [4.248, 10.502, -5.309], [4.248, 4.501, -5.309], [6.372, 8.954, -5.309], [6.372, 2.953, -5.309], [2.124, 8.954, -5.309], [2.124, 2.953, -5.309], [0.0, 0.047, -3.186], [6.372, 7.501, -3.186], [0.0, 6.048, -3.186], [6.372, 1.5, -3.186], [4.248, 0.047, -3.186], [2.124, 7.501, -3.186], [4.248, 6.048, -3.186], [2.124, 1.5, -3.186], [0.0, 10.502, -1.062], [0.0, 4.501, -1.062], [4.248, 10.502, -1.062], [4.248, 4.501, -1.062], [6.372, 8.954, -1.062], [6.372, 2.953, -1.062], [2.124, 8.954, -1.062], [2.124, 2.953, -1.062], [0.0, 0.047, 1.062], [6.372, 7.501, 1.062], [0.0, 6.048, 1.062], [6.372, 1.5, 1.062], [4.248, 0.047, 1.062], [2.124, 7.501, 1.062], [4.248, 6.048, 1.062], [2.124, 1.5, 1.062], [0.0, 10.502, 3.186], [0.0, 4.501, 3.186], [4.248, 10.502, 3.186], [4.248, 4.501, 3.186], [6.372, 8.954, 3.186], [6.372, 2.953, 3.186], [2.124, 8.954, 3.186], [2.124, 2.953, 3.186], [0.0, 0.047, 5.309], [6.372, 7.501, 5.309], [0.0, 6.048, 5.309], [6.372, 1.5, 5.309], [4.248, 0.047, 5.309], [2.124, 7.501, 5.309], [4.248, 6.048, 5.309], [2.124, 1.5, 5.309], [6.356, 2.988, 7.393], [2.112, 8.936, 7.426], [4.233, 10.463, 7.411], [0.001, 10.478, 7.413], [2.127, 2.982, 7.426], [6.369, 8.944, 7.451], [8.487, 4.53, 7.467], [4.244, 4.549, 7.47], [6.342, 1.384, 9.381], [0.009, 0.021, 9.526], [4.217, 11.974, 9.548], [2.133, 1.461, 9.507], [8.465, 6.126, 9.582], [4.238, 6.131, 9.599], [2.099, 7.542, 9.578], [6.36, 7.583, 9.657], [6.362, 2.814, 11.439], [8.445, 4.382, 11.564], [2.152, 2.96, 11.572], [4.312, 4.436, 11.599], [2.019, 8.954, 11.74], [0.016, 10.643, 11.744], [4.148, 10.522, 11.752], [6.365, 9.092, 11.789], [6.277, 1.617, 13.662], [2.244, 7.442, 13.776], [8.303, 0.113, 13.972], [4.119, 5.516, 13.965], [4.426, 11.926, 13.968], [8.182, 4.601, 14.136], [2.11, 2.151, 14.091], [6.825, 8.301, 14.314], [4.48, 8.038, 14.401], [0.715, 6.6, 15.316], [0.452, 2.42, 15.461], [2.275, 0.376, 15.572], [6.479, 6.364, 15.547], [2.279, 4.282, 15.596], [0.534, 10.3, 15.583], [6.44, 10.234, 15.583], [6.36, 2.511, 15.665], [2.272, 8.425, 15.752], [5.789, 4.397, 15.934], [5.691, 8.381, 15.966], [2.611, 2.361, 16.133], [4.259, 3.402, 16.179], [4.058, 11.389, 16.215], [2.446, 10.4, 16.232], [4.046, 7.483, 16.248], [2.424, 6.351, 16.303], [7.774, 4.364, 16.641], [7.747, 0.331, 16.627], [4.211, 5.453, 16.626], [7.744, 8.327, 16.599], [4.295, 1.382, 16.704], [4.201, 9.476, 16.798], [1.049, 11.443, 17.116], [1.07, 3.408, 17.124], [1.048, 7.44, 17.145], [7.962, 6.377, 17.174], [7.862, 2.348, 17.2], [7.793, 10.403, 17.211], [6.208, 5.456, 17.429], [6.215, 1.414, 17.449], [6.19, 9.424, 17.476], [5.56, 11.442, 17.638], [1.28, 5.399, 17.708], [1.32, 1.435, 17.707], [5.542, 7.396, 17.728], [1.324, 9.436, 17.788], [5.608, 3.42, 17.771], [3.028, 3.379, 17.882], [2.983, 11.482, 17.919], [2.988, 7.377, 17.967], [7.572, 1.396, 18.995], [7.566, 5.398, 18.977], [7.576, 9.391, 18.985], [0.774, 11.401, 19.173], [0.793, 3.385, 19.16], [0.79, 7.374, 19.194], [5.052, 1.387, 19.176], [5.044, 5.397, 19.188], [5.07, 9.409, 19.207], [4.399, 11.389, 19.411], [4.381, 3.386, 19.44], [4.391, 7.391, 19.47], [2.645, 10.439, 19.654], [2.671, 2.427, 19.645], [2.671, 6.431, 19.71], [1.018, 1.384, 19.767], [1.006, 5.373, 19.779], [0.999, 9.384, 19.8], [6.339, 11.349, 20.195], [6.331, 3.34, 20.222], [6.336, 7.342, 20.211], [2.816, 0.468, 20.232], [2.811, 4.461, 20.238], [2.813, 8.479, 20.249], [8.131, 10.426, 20.666], [8.137, 2.428, 20.659], [8.129, 6.423, 20.661], [6.48, 1.376, 20.779], [6.48, 5.378, 20.778], [6.489, 9.378, 20.788], [4.763, 0.419, 20.997], [4.76, 4.422, 21.006], [4.766, 8.432, 21.013], [4.092, 10.425, 21.245], [4.104, 2.409, 21.248], [4.108, 6.405, 21.267], [8.36, 0.422, 21.272], [8.349, 4.419, 21.267], [8.352, 8.418, 21.284], [1.571, 10.421, 21.454], [1.577, 2.422, 21.439], [1.572, 6.402, 21.459], [6.13, 0.379, 22.532], [6.121, 4.4, 22.539], [6.124, 8.385, 22.55], [7.842, 10.376, 22.728], [7.845, 2.385, 22.714], [7.84, 6.377, 22.726], [3.622, 0.397, 22.735], [3.599, 4.395, 22.733], [3.606, 8.398, 22.732], [2.95, 10.394, 22.974], [2.945, 2.38, 22.969], [2.942, 6.387, 22.99], [1.21, 9.434, 23.206], [1.212, 1.428, 23.19], [1.213, 5.429, 23.214], [8.059, 0.371, 23.323], [8.061, 4.379, 23.333], [8.052, 8.371, 23.339], [4.89, 10.338, 23.756], [4.885, 2.332, 23.766], [4.886, 6.342, 23.762], [1.368, 11.467, 23.77], [1.367, 3.467, 23.766], [1.366, 7.47, 23.762], [6.683, 9.416, 24.225], [6.695, 1.415, 24.187], [6.679, 5.422, 24.227], [5.067, 0.367, 24.343], [5.026, 4.376, 24.315], [5.03, 8.372, 24.351], [3.315, 11.438, 24.542], [3.317, 3.421, 24.537], [3.318, 7.429, 24.549], [2.647, 9.425, 24.773], [2.633, 1.417, 24.771], [2.658, 5.408, 24.807], [6.934, 11.409, 24.832], [6.898, 3.418, 24.802], [6.9, 7.404, 24.83], [0.126, 9.403, 25.012], [0.124, 1.402, 24.993], [0.124, 5.413, 25.011]]}}], "notes_on_the_results": {"notes": ["at electron barriers under 0.10 eV the Fermi level is inside r²SCAN's own conduction band, whose electrons may hold the barrier up", "the search could add or remove atoms at the chemical potentials given, as if from a reservoir, and the interface energy includes what that gained; had the two crystals been their only source, with pure elements left over or the alloy's proportions shifted, the same cells would give 1.40 J/m², or less if those elements reacted in turn"]}, "run_times": ["structure search with the learned potential PET-MAD, 2 runs (260 to 273 atoms): 1,549 to 1,640 s each on 16 vCPUs (AMD EPYC).", "r²SCAN relaxation in our DFT code (273 atoms): 354 s on 60 vCPUs (AMD EPYC).", "r²SCAN single point in our DFT code (273 atoms): 921 s on 60 vCPUs (AMD EPYC)."]}